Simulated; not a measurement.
{"formula": "RbCaBrCl2", "space_group": "P4/mmm", "property": "relaxed structure and formation energy", "method": {"name": "r²SCAN+rVV10", "program": "dft"}, "notes": ["A learned potential took the relaxation's first steps, and DFT finished it. No distortion of lower symmetry was looked for, except any that an order of spins or orbitals brings, so the crystal may be unstable against one.", "The hull is built from a list of measured and predicted phases of these elements, in the same method. Most of those were relaxed by a learned potential and then loosely by DFT, which in a few left the potential's cell as it was.", "The formation energy is relative to bcc Rb, fcc Ca, solid Br₂ and Cl₂ molecules.", "Our list of phases has no other structure of this formula, so none was compared.", "The gap of a halide in r²SCAN+rVV10 is typically 25 to 35% too narrow, by our tests."], "values": {"formation_energy_eV_per_atom": -2.474, "energy_above_hull_meV_per_atom": 29, "cohesive_energy_eV_per_atom": 3.9, "band_gap_eV": 5.31, "gap_is_direct": false, "least_direct_gap_eV": 5.54, "density_g_per_cm3": 2.86, "volume_Å3_per_atom": 32.06, "magnetic_order": "none", "dimensions_of_bonding": 3, "is_polar": false, "nearest_neighbours_Å": {"Ca–Cl": 2.66, "Ca–Br": 2.83, "Rb–Br": 3.76}, "neighbours": {"Rb": "4 Br at 3.76 Å and 8 Cl at 3.88 Å [RbBr₄Cl₈ cuboctahedron]", "Ca": "4 Cl at 2.66 Å and 2 Br at 2.83 Å [CaCl₄Br₂ octahedron]", "Br": "2 Ca at 2.83 Å (180° apart) and 4 Rb at 3.76 Å", "Cl": "2 Ca at 2.66 Å (180° apart) and 4 Rb at 3.88 Å"}, "lowest_mixture_of_other_formulas": [{"formula": "RbCaCl3", "space_group": "Pnma", "share_of_atoms": 0.667, "formation_energy_eV_per_atom": -2.646, "structure_is_from": "Alexandria"}, {"formula": "RbCaBr3", "space_group": "Cmcm", "share_of_atoms": 0.333, "formation_energy_eV_per_atom": -2.219, "structure_is_by_analogy": true}], "energy_above_that_mixture_meV_per_atom": 29}, "structure": {"cell": {"a": 5.322, "c": 5.66}, "sites": [["Rb", "1a", 0, 0, 0], ["Ca", "1d", 0.5, 0.5, 0.5], ["Br", "1c", 0.5, 0.5, 0], ["Cl", "2e", 0, 0.5, 0.5]], "relaxed_in": "r²SCAN+rVV10", "before_relaxation": {"source": "a calculated one from the Alexandria database", "space_group": "P4/mmm", "cell": {"a": 5.413, "c": 5.775}, "sites": [["Rb", "1a", 0, 0, 0], ["Ca", "1d", 0.5, 0.5, 0.5], ["Br", "1c", 0.5, 0.5, 0], ["Cl", "2e", 0, 0.5, 0.5]]}}, "notes_on_the_results": {"notes": ["Through its 2 Br and 4 Cl, Ca shares corners with 6 Ca (Ca–Cl/Br–Ca 180°). That count leaves out Rb.", "No moments survive from a start with parallel spins.", "The band gap is indirect, from A to Γ. The least direct gap lies at Γ."], "on_the_method": {"known_error": "On compounds with a large volume per atom in our tests, it missed measured formation enthalpies by 0.06 eV per atom and volumes by 1.7% on average. Its competing phases and elements may have used any of our builds. Put on one zero, their energies agreed within 0.13 meV per atom in nine of ten, but about one magnetic run in fifty ended in another state."}}, "run_times": {"relaxation_and_ground_state": ["The learned potential PET-MAD, first guess at the structure, which DFT may not use (5 atoms): 17 s on 4 vCPUs (AMD EPYC).", "r²SCAN+rVV10 single point, 2 runs (5 atoms): 4 s (250 k-points) and 6 s (54 k-points, spin-polarised) on 4 vCPUs (AMD EPYC).", "r²SCAN+rVV10 relaxation (5 atoms, 54 k-points, 5 steps): 6 s on 4 vCPUs (AMD EPYC).", "r²SCAN+rVV10 single point with band energies, 2 runs (5 atoms, 54 k-points): 5 s (bands at 20 k-points) and 8 s (bands at 58 k-points) on 4 vCPUs (AMD EPYC).", "Together these used 3.1 vCPU-minutes."]}}